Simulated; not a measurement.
{"material": "amorphous Ge₃₅Sb₇Se₅₈", "family": "selector and phase-change alloys", "design": {"base": "Se", "second": "Ge", "second_percent": 35, "third": "Sb", "third_percent": 7, "fourth": null, "fourth_percent": 0}, "nominal_atomic_percent": {"Ge": 35.0, "Sb": 7.0, "Se": 58.0}, "method": "One cell of this glass, which learned potentials quenched from the melt and DFT then relaxed. One cell's values scatter about the glass's. The melts were cooled under a load, which was chosen to bring six trial glasses near their measured densities. So fast a quench leaves more disorder than a real glass has, and the composition may really crystallise or unmix. VASP then calculated the cells in r²SCAN+rVV10 at one k-point, without spin. A cell counts as relaxed if no force is over 0.15 eV/Å. A learned potential proposes how the ions follow a strain or a field, and directions in which it slides are pinned. That can leave one cell's modulus a fifth too high. The moduli are Voigt's averages, an upper bound. Neighbours are counted within 0.4 Å of the sum of their covalent radii but not across four-membered rings, and their means are over the atoms. The mean bond length averages each kind of bond's median. The formation energy is from the elements' crystals and molecules, whose runs had their own cutoff and k-meshes, with no correction. The electrons' responses are plain r²SCAN's. The spectrum is of independent electrons on a finer mesh, with the empty bands raised by HSE06's shift. Tauc's line is fitted where α is 100,000 to 400,000 per cm. The index is at 1550 nm, from that spectrum alone. The index leaves out the defects' absorption, below the Tauc gap or under 0.25 eV in r²SCAN. A nearly gapless cell's index can be a fifth from the others'.", "check_against_measurements": {"summary": "Against measurements on chalcogenide films and glasses, this method's mean error, and its root-mean-square error in a change, were: density 3% low and 4% (32 cases, and 1 with no value); Young's modulus 14% low and 20% (32 cases); index 7% high and 11% (18 cases); dielectric constant κ 4% high and 24% (8 cases, and 2 with no value); Tauc gap 22% low and 29% (27 cases). Over amorphous materials of all sorts, they were 1% high and 2% for 50 bond lengths, and 1% high and 13% for 53 coordination numbers. Between like materials the Tauc gap did no better than predicting no change. There were too few cases to judge dielectric constant κ. No formation energy or thermal conductivity was compared.", "properties": {"density": {"bar": "met", "least_change_taken_as_resolved": "10%"}, "Young's modulus": {"bar": "missed, with an error in a change of 20%, against a bar of 13% and 44% for predicting no change", "least_change_taken_as_resolved": "22%"}, "refractive index": {"bar": "missed, with an error in a change of 11%, against a bar of 3.5% and 22% for predicting no change", "least_change_taken_as_resolved": "13%"}, "mean bond length": {"bar": "missed, with an error in a change of 2.7% among films, against a bar of 2% and 22% for predicting no change", "least_change_taken_as_resolved": "4%"}, "mean coordination number": {"bar": "missed, with an error in a change of 13% (15% among films), against a bar of 10% and 69% for predicting no change", "least_change_taken_as_resolved": "17%"}}, "failed": {"Tauc gap, between like materials": "an error in a change of 29%, against a bar of 9% and 24% for predicting no change"}}, "atoms_in_the_cell": {"Ge": 35, "Sb": 8, "Se": 58}, "density_g_per_cm3": 4.715, "youngs_modulus_gpa": 21.823, "mean_coordination": 2.851, "mean_bond_length_angstrom": 2.486, "formation_energy_ev_per_atom": -0.165, "static_dielectric_constant": 19.022, "refractive_index": 3.082, "tauc_gap_ev": 1.347, "bulk_modulus_gpa": 16.659, "shear_modulus_gpa": 8.514, "electronic_dielectric_constant": 8.917, "hse06_gap_between_levels_at_gamma_ev": 1.276, "failures": [], "structure_from_the_learned_potential": {"cubic_cell_side_angstrom": 14.106, "positions_angstrom": {"Ge": [[13.153, 6.52, 9.825], [12.811, 12.151, 11.472], [11.364, 4.982, 3.867], [6.414, 1.119, 8.148], [8.506, 12.806, 6.568], [13.953, 8.73, 0.635], [9.067, 2.001, 5.865], [4.794, 3.541, 7.989], [12.543, 9.627, 3.189], [8.128, 9.512, 6.772], [12.619, 3.494, 8.534], [9.781, 3.12, 13.582], [1.624, 13.081, 5.878], [13.328, 11.151, 6.331], [7.56, 5.018, 5.459], [2.868, 13.476, 2.397], [12.09, 1.678, 11.479], [1.319, 7.964, 12.079], [3.333, 11.082, 11.657], [8.778, 9.579, 3.418], [4.522, 0.283, 11.472], [4.631, 4.218, 11.577], [2.964, 6.696, 5.117], [1.501, 4.406, 2.916], [11.2, 5.418, 11.088], [8.178, 4.921, 12.863], [4.359, 2.36, 1.485], [6.27, 13.688, 13.71], [9.736, 2.651, 1.867], [0.87, 1.425, 1.23], [2.388, 4.597, 13.755], [5.631, 11.911, 8.55], [1.698, 3.274, 6.448], [10.085, 13.424, 13.703], [10.485, 8.706, 6.278]], "Sb": [[13.594, 0.142, 13.281], [4.412, 9.484, 6.21], [7.231, 6.601, 2.365], [7.824, 0.923, 2.771], [10.991, 9.539, 9.539], [6.757, 6.435, 9.494], [4.502, 10.323, 0.525], [0.031, 0.444, 8.756]], "Se": [[4.123, 1.219, 3.485], [5.156, 12.601, 1.689], [9.457, 6.759, 11.978], [2.265, 11.356, 13.733], [6.352, 7.851, 7.051], [0.77, 2.663, 4.259], [2.571, 0.905, 6.951], [6.89, 2.58, 5.094], [11.812, 14.078, 1.021], [0.13, 2.739, 10.16], [13.63, 9.078, 5.232], [10.053, 4.2, 5.914], [5.637, 10.832, 12.327], [3.767, 4.697, 1.894], [0.986, 5.841, 11.085], [12.719, 1.773, 6.944], [3.752, 2.309, 10.263], [12.213, 7.678, 1.865], [9.472, 5.074, 2.094], [13.325, 8.999, 12.483], [1.964, 7.557, 0.258], [11.796, 13.821, 9.862], [3.007, 11.952, 4.375], [4.232, 5.673, 9.498], [0.257, 4.09, 0.922], [11.828, 2.739, 2.939], [6.004, 13.399, 6.494], [8.947, 1.002, 8.018], [11.255, 11.305, 7.539], [8.363, 12.857, 1.098], [0.043, 10.74, 1.843], [9.312, 7.482, 4.336], [4.382, 8.216, 3.925], [9.397, 1.136, 12.228], [13.315, 5.551, 7.666], [2.852, 9.002, 10.607], [7.197, 10.757, 4.783], [1.15, 11.51, 7.668], [10.602, 11.539, 12.447], [7.256, 4.448, 7.871], [11.895, 4.162, 13.045], [2.493, 7.934, 7.072], [7.958, 10.951, 8.692], [3.898, 4.554, 5.471], [10.464, 3.717, 9.57], [6.433, 2.104, 0.389], [9.956, 7.436, 8.41], [6.384, 5.928, 14.019], [9.791, 0.195, 4.533], [13.476, 13.125, 4.984], [10.656, 11.047, 3.373], [6.553, 13.68, 10.111], [2.822, 1.852, 13.84], [13.474, 8.795, 9.22], [0.982, 6.526, 3.803], [2.848, 12.946, 10.312], [7.865, 8.942, 1.33], [7.103, 3.918, 11.001]]}}, "structure_relaxed_by_dft": {"cubic_cell_side_angstrom": 14.18, "positions_angstrom": {"Ge": [[13.213, 6.374, 10.04], [13.444, 12.243, 12.189], [11.391, 4.963, 3.735], [6.512, 1.202, 8.094], [8.706, 12.865, 6.598], [14.074, 8.778, 0.738], [9.238, 1.948, 5.882], [4.866, 3.922, 7.755], [12.613, 9.84, 3.227], [8.067, 9.626, 6.618], [12.883, 3.301, 8.793], [9.663, 2.948, 13.596], [1.534, 13.213, 5.698], [12.667, 11.985, 6.035], [7.954, 5.035, 5.507], [2.865, 13.46, 2.464], [12.111, 1.666, 11.56], [1.352, 7.974, 12.213], [3.39, 11.128, 11.843], [8.894, 9.658, 3.24], [4.501, 0.477, 11.413], [4.514, 4.233, 11.373], [3.131, 7.082, 5.126], [1.576, 4.67, 3.147], [11.218, 5.205, 11.123], [7.972, 4.63, 12.785], [4.266, 2.35, 1.616], [6.192, 13.746, 13.844], [10.0, 2.154, 1.722], [0.802, 1.717, 1.498], [2.414, 4.734, 13.953], [5.321, 12.16, 8.164], [1.568, 2.932, 6.757], [10.054, 13.355, 13.682], [10.538, 9.007, 6.509]], "Sb": [[13.496, 0.537, 13.67], [4.553, 9.959, 5.921], [7.52, 6.568, 2.423], [7.884, 0.789, 2.809], [10.65, 9.17, 9.926], [6.841, 6.954, 8.974], [4.679, 10.352, 0.649], [0.494, 0.165, 9.039]], "Se": [[3.946, 1.245, 3.629], [5.229, 12.643, 1.857], [9.318, 6.424, 11.835], [2.395, 11.374, 13.949], [6.423, 7.781, 6.527], [0.654, 2.971, 4.454], [2.814, 0.718, 6.766], [7.119, 2.615, 4.997], [11.535, 0.033, 1.14], [0.103, 2.713, 10.628], [13.526, 9.712, 5.36], [10.349, 4.07, 5.957], [5.718, 10.933, 12.473], [3.826, 4.734, 2.04], [1.038, 5.824, 11.274], [13.292, 1.617, 7.14], [3.626, 2.323, 10.02], [12.353, 7.785, 2.025], [9.497, 4.846, 2.084], [13.382, 8.877, 12.662], [2.067, 7.651, 0.32], [12.498, 13.452, 10.165], [2.837, 11.734, 4.38], [4.298, 5.812, 9.286], [0.282, 4.317, 1.142], [11.946, 2.676, 2.946], [6.266, 13.602, 6.261], [9.105, 0.932, 8.042], [10.959, 11.014, 8.179], [8.269, 12.752, 0.969], [0.023, 10.886, 1.785], [9.478, 7.618, 4.232], [4.52, 8.506, 3.75], [9.219, 0.909, 12.25], [13.494, 5.393, 7.894], [2.783, 9.114, 10.71], [7.328, 10.903, 4.594], [0.574, 11.997, 7.557], [11.112, 11.481, 12.783], [7.425, 4.601, 7.951], [11.843, 3.951, 13.116], [2.617, 8.524, 6.93], [7.343, 10.747, 8.619], [4.058, 4.951, 5.54], [10.601, 3.537, 9.534], [6.435, 2.062, 0.681], [9.818, 7.301, 8.262], [6.438, 5.809, 14.107], [9.957, 0.051, 4.658], [13.885, 13.7, 4.352], [10.681, 11.228, 3.106], [6.365, 13.693, 9.96], [2.754, 1.914, 13.995], [13.178, 8.643, 9.427], [1.098, 6.846, 3.91], [2.818, 12.964, 10.494], [7.997, 8.881, 1.187], [6.835, 3.342, 11.165]]}}, "run_times": ["melt and quench on a learned NEP in LAMMPS, and an anneal on PET-MAD-S 1.6, 6 runs (96 to 101 atoms): 908 to 1,240 s each on 4 vCPUs (AMD EPYC).", "r²SCAN+rVV10 relaxation in VASP, 6 runs (96 to 101 atoms): 387 to 2,186 s each on 16 vCPUs (AMD EPYC, Intel Xeon).", "r²SCAN response to a field in VASP, 4 runs (96 to 101 atoms): 1,468 to 3,303 s each on 16 vCPUs (AMD EPYC, Intel Xeon).", "r²SCAN+rVV10 force constants in VASP, 4 runs (96 to 101 atoms): 445 to 732 s each on 16 vCPUs (AMD EPYC, Intel Xeon).", "r²SCAN+rVV10 elastic constants in VASP, 6 runs (96 to 101 atoms): 848 to 1,422 s each on 16 vCPUs (AMD EPYC).", "HSE06 levels in VASP, 4 runs (96 to 101 atoms): 165 to 218 s each on 16 vCPUs (AMD EPYC).", "r²SCAN optical spectrum in VASP, 4 runs (96 to 101 atoms): 406 to 507 s each on 16 vCPUs (AMD EPYC)."]}